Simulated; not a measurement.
{"formula": "Co2Si", "space_group": "Pnma", "property": "relaxed structure and ground state", "method": {"name": "LAK", "program": "VASP 6.6.1", "in_general": "The crystal is relaxed with density functional theory in VASP, a plane-wave PAW code, using LAK, a meta-GGA functional, with spin. DFT starts from a learned potential's guess (PET-MAD or PET-OMat) where that lies near the starting structure, and from the starting structure too where the guess goes far. A few collinear magnetic orders are tried wherever a moment survives, and the relaxation keeps the starting symmetry unless such an order lowers it. All this is at 0 K, for perfectly ordered crystals, without zero-point energy, spin–orbit coupling, a Hubbard U or long-range dispersion forces. VASP gives the energies, forces and stresses, and our own optimiser moves the atoms and the cell, with the stress corrected for the finite cutoff."}, "values": {"volume_Å3_per_atom": 11.07, "density_g_per_cm3": 7.3, "formation_energy_eV_per_atom": -0.095, "band_gap_eV": 0.0, "magnetic_order": "antiferromagnetic", "net_spin_moment_μB_per_formula_unit": 0.0, "largest_atomic_spin_moment_μB": 1.5}, "structure": {"cell": {"a": 4.895, "b": 3.784, "c": 7.17}, "sites": [["Co", "4c", 0.0413, 0.25, 0.2235], ["Co", "4c", 0.1732, 0.25, 0.5611], ["Si", "4c", 0.1985, 0.25, 0.8939]], "relaxed_in": "LAK", "starting_structure": "a measured one from the Crystallography Open Database", "before_relaxation": {"space_group": "Pnma", "cell": {"a": 4.918, "b": 3.738, "c": 7.109}, "sites": [["Co", "4c", 0.038, 0.25, 0.218], ["Co", "4c", 0.174, 0.25, 0.562], ["Si", "4c", 0.202, 0.25, 0.889]]}}, "measured": ["Measured at an unlisted temperature: a = 4.918 Å, b = 3.738 Å and c = 7.109 Å (Wyckoff, Crystal Structures, volume 1, 1963; COD 9009209). The relaxed volume is 1.6% larger. In the measured cell, the relaxed fractional coordinates put every atom within 0.05 Å of its measured place."], "notes_on_the_results": {"notes": ["Relaxed Co₂Si: space group Pnma, 12 atoms in the primitive cell, 11.07 Å³ per atom, 7.30 g/cm³", "Neighbours: Co1 has 5 Si (2 at 2.38, 1 at 2.49 and 2 at 2.59 Å) and 8 Co at 2.48 to 2.72 Å. Co2 has 5 Si at 2.33 to 2.59 Å and 8 Co at 2.51 to 2.72 Å. Si has 10 Co at 2.33 to 2.59 Å. The shortest Si–Si distance is 3.11 Å.", "Formation energy: −0.095 eV per atom, from ferromagnetic fcc Co (space group Fm-3m; LAK puts this form 66 meV per atom lower than hcp Co) and Si (space group Fd-3m).", "Magnetism: antiferromagnetic, with no net moment. Spins are parallel out to 2.51 Å, and opposed in half of the Co1–Co2 pairs at 2.62 Å and in half at 2.66 Å. The spins form (011) layers 1.0 to 1.3 Å apart, three up and three down. The moments within atomic spheres, whose radii are about 0.4 of each atom's shortest bond and so grow with it, are Co1 ±1.50, Co2 ±1.05 μB.", "This is the lowest state found from 52 collinear starts (one more did not converge). On the structure relaxed from parallel spins, rougher runs with fewer k-points give the states these energies in meV per Co, by the share of pairs that are opposed: this order (none of Co1–Co2 at 2.50 Å, none of Co1–Co1 at 2.50 Å, half of Co1–Co2 at 2.63 Å and all of Co2–Co2 at 3.62 Å), −10.2; none of Co1–Co2 at 2.50 Å, none of Co1–Co1 at 2.50 Å, half of Co1–Co2 at 2.63 Å and none of Co2–Co2 at 3.62 Å, −4.1; parallel, 0; all of Co1–Co2 at 2.50 Å, none of Co1–Co1 at 2.50 Å, half of Co1–Co2 at 2.63 Å and all of Co2–Co2 at 3.62 Å, +45. With each relaxed and with the full k-points, this state lies 14.4 meV per Co below parallel spins. The list leaves out further states, from +21 up.", "This order strains the crystal by up to 0.4% and shifts atoms by up to 0.01 Å, which is averaged out in the structure above.", "Band gap (LAK): none, so it is a metal. The density of states at the Fermi level, averaged over about 0.1 eV, is 0.51 per eV per atom."]}, "run_times": {"this_calculation": ["VASP, LAK single point, 12 runs (12 atoms, light settings): from 3.9 min (36 k-points, spin-polarised) to 4.6 h (180 k-points, spin-polarised) on 4 vCPUs (AMD EPYC), summing to 14 h.", "VASP, LAK single point, 46 runs (spin-polarised): from 5.2 min to 2.1 h (both of those: 12 atoms, 180 k-points, light settings) on 16 vCPUs, summing to 36 h.", "The learned potential PET-OMat, finite-difference Hessian to precondition DFT's relaxation, 6 runs: from 8 s to 14 s (both of those: 12 atoms) on 4 vCPUs, summing to 61 s.", "VASP, LAK relaxation, 4 runs (12 atoms, spin-polarised): from 27 min (144 k-points, 5 steps) to 43 min (144 k-points, 8 steps) on 16 vCPUs (AMD EPYC), summing to 2.3 h.", "VASP, LAK relaxation, 2 runs (24 atoms, spin-polarised): 40 min (80 k-points, 5 steps) and 1.7 h (192 k-points, 4 steps) on 32 vCPUs (AMD EPYC).", "VASP, LAK single point, with its SCF unconverged, 3 runs (12 atoms, 180 k-points, spin-polarised, light settings): 81 min to 2.7 h each on 16 vCPUs, summing to 6.2 h.", "VASP, check of an input that wasn't run, unfinished, 2 runs: 1 to 4 s each on 16 vCPUs (AMD EPYC).", "VASP, LAK single point with band energies (24 atoms, 192 k-points, bands at 154 k-points, spin-polarised): 88 min on 32 vCPUs (AMD EPYC).", "Together these used 888 vCPU-hours."]}}